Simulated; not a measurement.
{"formula": "NiCN2", "space_group": "P6_3/mmc", "property": "surface energy and band edges", "of": {"face": "(1 0 -1 0)", "termination": "CN2, with 2 Ni at 0.90 Å beneath it as cut"}, "method": {"name": "r²SCAN on a slab, with HSE06 for the band edges that are marked so", "program": "dft", "known_error": "Magnets with a gap are untested, and on ten faces of other crystals ionisation energies were on average 0.8 eV too low in r²SCAN and 0.4 eV off in HSE06, and up to 1.7 and 1.1 too low."}, "notes": ["The slab was started in the crystal's magnetic order, and no other was tried at the face.", "The band edges are the crystal's own, and leave out the face's states in the gap.", "The moments are sizes, for each element's outermost atoms, however deep those lie. Each is within a sphere whose radius is about 0.4 of its atom's shortest bond, so a change in that bond at the face changes the value by that alone.", "The cut breaks 13.8 Ni–N (2.11 Å) bonds per nm², for the two new faces together.", "The slab's atoms weren't shaken in DFT, so any distortion that orders the orbitals at the face may have been missed. In our tests with a U on six faces whose ions have a choice of orbitals, shaking lowered two surface energies, by 12 and 23%.", "The slab is bare and stoichiometric. A learned potential (PET-OMat) chose its cut and starting positions, from which r²SCAN relaxed it, with its middle held. A reconstruction may have been missed.", "The remaining notes are on the crystal's structure and ground state.", "A non-collinear magnetic order, of which none was calculated, may be lower.", "r²SCAN can choose the wrong magnetic order, or give one to a crystal that really has none."], "caution": "The crystal's structure or ground state is in some doubt; see the notes after the results.", "structure": {"cell": {"a": 3.13, "c": 9.236}, "sites": [["Ni", "2a", 0, 0, 0], ["C", "2c", "1/3", "2/3", 0.25], ["N", "4f", "1/3", "2/3", 0.1172]], "relaxed_in": "r²SCAN", "starting_structure": "a measured one from the Crystallography Open Database", "slab": {"atoms": 48, "thickness_A": 16.3, "surface_cell": {"a": 3.13, "b": 9.24, "gamma": 90.0}}}, "values": {"surface_energy_J_per_m2": 0.69, "ionisation_energy_eV": 5.9, "electron_affinity_eV": 4.18, "ionisation_energy_hse06_eV": 6.6, "electron_affinity_hse06_eV": 3.28, "gap_at_face_eV": 1.21, "filled_surface_states_above_valence_top_eV": 0.38, "empty_surface_states_below_conduction_bottom_eV": 0.13, "tensile_surface_stress_averaged_over_directions_N_per_m": 0.8, "outer_atoms_move_out_from_slab_middle_A": {"C": -0.06, "N": -0.09}, "moment_within_spheres_of_topmost_atoms_μB": {"Ni": 1.44}, "their_moment_within_spheres_in_the_crystal_μB": {"Ni": 1.48}}, "ground_state": {"method": "r²SCAN", "program": "dft", "energy_above_hull_meV_per_atom": 48, "magnetic_order": "antiferromagnetic"}, "notes_on_the_results": {"notes": ["The remaining notes are on the crystal's structure and ground state.", "Without a U, the gap in r²SCAN of a compound with moments on an open d shell can be several times too narrow."]}, "run_times": {"this_property": ["The learned potential PET-OMat, first guess at the structure, which DFT may not use (8 atoms): 11 s on 4 vCPUs (AMD EPYC).", "The learned potential PET-OMat, screening and relaxations of candidate slabs, 3 runs (at most 96 atoms): from 79 s (1 face) to 4.2 min (13 faces) on 16 vCPUs (Intel Xeon), summing to 8.5 min.", "r²SCAN relaxation in a fixed cell, 8 runs (spin-polarised, cell with vacuum): from 17 s (32 atoms, 12 k-points, 5 steps) to 6.1 min (96 atoms, 24 k-points, 10 steps) on 16 vCPUs (AMD EPYC), summing to 14 min.", "r²SCAN single point, 14 runs (spin-polarised): from 12 s (32 atoms, 21 k-points, cell with vacuum) to 8.2 min (96 atoms, 54 k-points, cell with vacuum) on 16 vCPUs, summing to 24 min.", "r²SCAN single point, 3 runs (spin-polarised): from 15 s (8 atoms, 189 k-points) to 38 s (16 atoms, 234 k-points) on 4 vCPUs (AMD EPYC), summing to 81 s.", "r²SCAN single point with band energies, 2 runs (bands at 23 k-points, spin-polarised, cell with vacuum): 65 s (48 atoms, 21 k-points) and 2.8 min (64 atoms, 108 k-points) on 16 vCPUs (AMD EPYC).", "r²SCAN single point with band energies (8 atoms, 147 k-points, bands at 1 k-point, spin-polarised): 6 s on 4 vCPUs (AMD EPYC).", "HSE06 single point with band energies (8 atoms, 147 k-points, bands at 4 k-points, spin-polarised): 21 s on 16 vCPUs (AMD EPYC).", "HSE06 single point, 3 runs (spin-polarised, cell with vacuum): from 88 s (32 atoms, 8 k-points) to 18 min (64 atoms, 14 k-points) on 16 vCPUs (AMD EPYC), summing to 23 min.", "Together these used 20 vCPU-hours.", "These runs were for 4 cuts of its faces together."]}}